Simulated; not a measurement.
{"formula": "C11H14N4O2", "space_group": "P1", "property": "refractive index and optical absorption", "method": {"name": "r²SCAN+rVV10 by independent particles, moved to HSE06's gap, without excitons, local fields, phonons or spin–orbit coupling", "program": "dft", "known_error": "In our tests on three crystals of molecules or rare-gas atoms the refractive index was 6 to 9% too high, partly because their relaxed cells are denser than the measured ones."}, "notes": ["The onsets rest on HSE06's gap, which is too narrow in such crystals, and leave out excitons, which lower a real edge and so take back much of that error, or reverse it. In our two tests, that gap lay 0.3 and 0.4 eV above the measured edge of absorption.", "The remaining notes are on the crystal's structure and ground state.", "In a crystal of molecules, the gap in r²SCAN+rVV10 was typically 35 to 45% narrower than by G₀W₀ in our tests."], "structure": {"cell": {"a": 7.628, "b": 8.381, "c": 9.072, "alpha": 92.11, "beta": 107.35, "gamma": 90.48}, "sites": [["C", "1a", 0, 0, 0], ["C", "1a", -0.0102, 0.3442, 0.3106], ["C", "1a", 0.0221, 0.3963, 0.8741], ["C", "1a", 0.0429, 0.4857, 0.3953], ["C", "1a", 0.0723, 0.9057, 0.1445], ["C", "1a", 0.0859, 0.0514, 0.376], ["C", "1a", 0.087, 0.2265, 0.4076], ["C", "1a", 0.1824, 0.7648, 0.1195], ["C", "1a", 0.3588, 0.9484, 0.8098], ["C", "1a", 0.4453, 0.4115, 0.2779], ["C", "1a", 0.5089, 0.7224, 0.8596], ["C", "1a", 0.5229, 0.8873, 0.8969], ["C", "1a", 0.5166, 0.3981, 0.0597], ["C", "1a", 0.5337, 0.4964, 0.1927], ["C", "1a", 0.5783, 0.4297, 0.923], ["C", "1a", 0.5789, 0.8367, 0.5003], ["C", "1a", 0.6064, 0.9205, 0.3807], ["C", "1a", 0.6496, 0.5994, 0.9195], ["C", "1a", 0.7313, 0.3408, 0.6552], ["C", "1a", 0.7958, 0.9151, 0.4026], ["C", "1a", 0.8159, 0.4103, 0.818], ["C", "1a", 0.8944, 0.9785, 0.2981], ["H", "1a", 0.0041, 0.6075, 0.3693], ["H", "1a", 0.0632, 0.277, 0.8485], ["H", "1a", 0.0737, 0.4218, 0.9984], ["H", "1a", 0.0852, 0.4805, 0.8153], ["H", "1a", 0.1169, 0.0495, 0.9698], ["H", "1a", 0.0947, 0.6834, 0.0312], ["H", "1a", 0.1532, -0.0069, 0.4835], ["H", "1a", 0.1241, 0.8248, 0.656], ["H", "1a", 0.2324, 0.5258, 0.6216], ["H", "1a", 0.2358, 0.7021, 0.2262], ["H", "1a", 0.2967, 0.8035, 0.0795], ["H", "1a", 0.3089, 0.1845, 0.2243], ["H", "1a", 0.3097, 0.0691, 0.7998], ["H", "1a", 0.4198, 0.4385, 0.3867], ["H", "1a", 0.4672, 0.3981, 0.817], ["H", "1a", 0.4568, 0.8088, 0.5318], ["H", "1a", 0.5048, -0.0232, 0.2901], ["H", "1a", 0.5819, 0.3469, 0.6215], ["H", "1a", 0.636, 0.9528, 0.9762], ["H", "1a", 0.5983, 0.6129, 0.2226], ["H", "1a", 0.7355, 0.639, 0.035], ["H", "1a", 0.7685, 0.2156, 0.6497], ["H", "1a", 0.7706, 0.7166, 0.6779], ["H", "1a", 0.782, 0.4048, 0.5729], ["H", "1a", 0.807, 0.0666, 0.2255], ["H", "1a", 0.8954, 0.3298, 0.1955], ["H", "1a", 0.9147, 0.0986, 0.017], ["H", "1a", 0.9202, 0.9219, 0.904], ["O", "1a", 0.1846, 0.0115, 0.2668], ["O", "1a", 0.738, 0.3392, 0.9243], ["O", "1a", 0.7683, 0.5789, 0.8224], ["O", "1a", 0.9306, 0.8502, 0.2031], ["N", "1a", 0.1629, 0.4481, 0.5317], ["N", "1a", 0.1928, 0.2908, 0.5423], ["N", "1a", 0.2573, 0.824, 0.7291], ["N", "1a", 0.3455, 0.6848, 0.7575], ["N", "1a", 0.3848, 0.2735, 0.1972], ["N", "1a", 0.4252, 0.2621, 0.0633], ["N", "1a", 0.745, 0.7879, 0.5846], ["N", "1a", 0.8805, 0.8339, 0.528]], "relaxed_in": "r²SCAN+rVV10", "starting_structure": "a measured one from the Crystallography Open Database"}, "values": {"refractive_index_at_long_wavelengths": 1.66, "electronic_permittivity": 2.76, "refractive_index_at_589_nm": 1.68, "refractive_index_at_589_nm_by_polarisation": {"at 23° from a": 1.66, "at 38° from c": 1.69, "at 11° from b": 1.7}, "birefringence_at_long_wavelengths": 0.039, "birefringence_at_589_nm": 0.042, "abbe_number": 41, "onset_of_direct_absorption_at_1_per_μm_eV": 5.84, "onset_above_band_gap_eV": 0.08, "onset_of_direct_absorption_at_10_per_μm_eV": 6.13, "direct_absorption_at_589_nm_per_μm": 0, "efficiency_of_an_ideal_solar_cell_0.5_μm_thick_by_direct_absorption_percent": 0.0}, "ground_state": {"method": "r²SCAN+rVV10", "program": "dft", "energy_above_hull_meV_per_atom": 237, "magnetic_order": "none"}, "notes_on_the_results": {"notes": ["Every transition is moved up by 0.94 eV, which makes the least direct gap 5.81 eV, as in HSE06. The band gap in HSE06 is 5.76 eV, and without phonons nothing is absorbed between the two.", "The transition across r²SCAN+rVV10's least direct gap, at Γ, is forbidden or nearly so: its Kane energy 2|p|²/m is under 0.01 eV. The first transition at that point whose mean Kane energy is 1 eV or more lies 0.59 eV higher.", "Some polarisation reaches 1 per μm at 5.82 eV, and at 6.01 eV all of them do, a spread of 0.19 eV. The first polarisation lies at 13° from b and the last nearly perpendicular to the bc plane, 85° apart.", "Up to 13 eV, the mean ε₂, smoothed by 0.1 eV, has peaks of 4.2 at 6.6 eV and 2.8 at 7.7 eV."]}, "run_times": {"this_property": ["HSE06 single point with band energies (62 atoms, 12 k-points, bands at 6 k-points): 39 s on 16 vCPUs (AMD EPYC).", "r²SCAN+rVV10 single point with independent-particle optics (62 atoms, 36 k-points, 231 bands, k·p interpolation between the k-points): 59 s on 16 vCPUs (AMD EPYC).", "r²SCAN+rVV10 single point with independent-particle optics (62 atoms, 36 k-points, 1 k-point for the optics, 97 empty bands): 40 s on 16 vCPUs (AMD EPYC).", "Together these used 37 vCPU-minutes."]}}